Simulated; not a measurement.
{"series": "Guests in RuTi, on the Ti site", "what_changes": "the guest", "about": "These values are gathered from the members' own records, and the series may have further members that aren't given here. A pair of members is compared in the methods that have both. The methods disagree on it if two put it in opposite orders, each by more than any stated margin, and it's otherwise too close to tell if one is within that margin. Signs are counted likewise. A percentage is null where the mean size is within the margin. Agreement between methods doesn't show that they're right.", "quantities": [{"quantity": "the solution energy from the guest's element, with the replaced atom going to its own pure element, in eV", "methods_and_checks": ["Calculated in the DFT code at 0 K, at r²SCAN's structures, which began from a learned potential's search. The other methods are single points. These solution energies haven't been checked against measurements."], "members": [{"member": "Li", "note": "Its own record lists a doubt.", "r²SCAN": 1.71, "PBEsol": 1.52, "RPBE": 1.41, "optB86b-vdW": 1.38}, {"member": "Be", "note": "Its own record lists a doubt.", "r²SCAN": 1.06, "PBEsol": 0.89, "RPBE": 0.88, "optB86b-vdW": 0.85}, {"member": "Na", "note": "Its own record lists a doubt.", "r²SCAN": 3.56, "PBEsol": 3.51, "RPBE": 3.4, "optB86b-vdW": 3.25}, {"member": "Mg", "note": "Its own record lists a doubt.", "r²SCAN": 1.06, "PBEsol": 1.01, "RPBE": 0.93, "optB86b-vdW": 0.89}, {"member": "Al", "r²SCAN": -0.4, "PBEsol": -0.38, "RPBE": -0.38, "optB86b-vdW": -0.38}, {"member": "Si", "r²SCAN": -0.16, "PBEsol": -0.4, "RPBE": -0.16, "optB86b-vdW": -0.17}, {"member": "K", "note": "Its own record lists a doubt.", "r²SCAN": 6.93, "PBEsol": 6.61, "RPBE": 6.71, "optB86b-vdW": 6.29}, {"member": "Ca", "note": "Its own record lists a doubt.", "r²SCAN": 3.0, "PBEsol": 2.81, "RPBE": 2.83, "optB86b-vdW": 2.57}, {"member": "Sc", "r²SCAN": 0.3, "PBEsol": 0.28, "RPBE": 0.28, "optB86b-vdW": 0.19}, {"member": "Cr", "r²SCAN": 2.06, "PBEsol": 2.14, "RPBE": 1.92, "optB86b-vdW": 2.08}, {"member": "Mn", "note": "Its own record lists a doubt.", "r²SCAN": 1.22, "PBEsol": 1.76, "RPBE": 1.36, "optB86b-vdW": 1.57}, {"member": "Fe", "r²SCAN": 1.74, "PBEsol": 1.95, "RPBE": 1.72, "optB86b-vdW": 1.85}, {"member": "Co", "r²SCAN": 2.07, "PBEsol": 2.25, "RPBE": 2.04, "optB86b-vdW": 2.14}, {"member": "Ni", "r²SCAN": 2.26, "PBEsol": 2.21, "RPBE": 2.09, "optB86b-vdW": 2.09}, {"member": "Cu", "note": "Its own record lists a doubt.", "r²SCAN": 2.01, "PBEsol": 1.78, "RPBE": 1.72, "optB86b-vdW": 1.66}, {"member": "Zn", "note": "Its own record lists a doubt.", "r²SCAN": 0.97, "PBEsol": 0.86, "RPBE": 0.87, "optB86b-vdW": 0.8}, {"member": "Ga", "r²SCAN": 0.24, "PBEsol": 0.15, "RPBE": 0.25, "optB86b-vdW": 0.2}, {"member": "Ge", "r²SCAN": 0.51, "PBEsol": 0.27, "RPBE": 0.47, "optB86b-vdW": 0.42}, {"member": "Y", "r²SCAN": 1.95, "PBEsol": 1.84, "RPBE": 1.74, "optB86b-vdW": 1.7}, {"member": "Zr", "r²SCAN": 0.64, "PBEsol": 0.6, "RPBE": 0.51, "optB86b-vdW": 0.56}, {"member": "Nb", "r²SCAN": 1.03, "PBEsol": 0.99, "RPBE": 0.9, "optB86b-vdW": 1.0}, {"member": "Mo", "r²SCAN": 2.17, "PBEsol": 1.96, "RPBE": 1.91, "optB86b-vdW": 1.99}, {"member": "Rh", "r²SCAN": 2.67, "PBEsol": 2.5, "RPBE": 2.39, "optB86b-vdW": 2.4}, {"member": "Pd", "note": "Its own record lists a doubt.", "r²SCAN": 2.44, "PBEsol": 2.12, "RPBE": 2.06, "optB86b-vdW": 2.0}, {"member": "Ag", "note": "Its own record lists a doubt.", "r²SCAN": 2.84, "PBEsol": 2.52, "RPBE": 2.53, "optB86b-vdW": 2.42}, {"member": "Cd", "note": "Its own record lists a doubt.", "r²SCAN": 2.11, "PBEsol": 1.95, "RPBE": 2.01, "optB86b-vdW": 1.89}, {"member": "In", "r²SCAN": 1.27, "PBEsol": 1.28, "RPBE": 1.38, "optB86b-vdW": 1.32}, {"member": "Sn", "r²SCAN": 0.88, "PBEsol": 0.89, "RPBE": 0.94, "optB86b-vdW": 0.98}, {"member": "Sb", "r²SCAN": 1.17, "PBEsol": 1.04, "RPBE": 1.17, "optB86b-vdW": 1.22}, {"member": "La", "r²SCAN": 3.95, "PBEsol": 3.64, "RPBE": 3.47, "optB86b-vdW": 3.54}, {"member": "Hf", "r²SCAN": 0.25, "PBEsol": 0.28, "RPBE": 0.22, "optB86b-vdW": 0.25}, {"member": "Ta", "r²SCAN": 0.66, "PBEsol": 0.64, "RPBE": 0.56, "optB86b-vdW": 0.66}, {"member": "W", "r²SCAN": 1.97, "PBEsol": 1.75, "RPBE": 1.71, "optB86b-vdW": 1.8}, {"member": "Re", "note": "Its own record lists a doubt.", "r²SCAN": 2.59, "PBEsol": 2.39, "RPBE": 2.34, "optB86b-vdW": 2.4}, {"member": "Os", "note": "Its own record lists a doubt.", "r²SCAN": 3.1, "PBEsol": 2.91, "RPBE": 2.82, "optB86b-vdW": 2.87}, {"member": "Ir", "r²SCAN": 2.73, "PBEsol": 2.52, "RPBE": 2.41, "optB86b-vdW": 2.43}, {"member": "Au", "note": "Its own record lists a doubt.", "r²SCAN": 2.46, "PBEsol": 2.17, "RPBE": 2.14, "optB86b-vdW": 2.08}], "agreement": {"margin": 0.05, "PBEsol against r²SCAN": {"on_each_member's_sign": {"agree": 37, "disagree": 0}, "on_each_pair's_order": {"agree": 620, "disagree": 10, "too_close_to_tell": 36}, "mean_difference": -0.103, "mean_absolute_difference_as_percent_of_the_mean_size": 8.8, "mean_absolute_difference_in_changes_between_members_as_percent_of_their_mean_size": 12.6}, "RPBE against r²SCAN": {"on_each_member's_sign": {"agree": 37, "disagree": 0}, "on_each_pair's_order": {"agree": 625, "disagree": 4, "too_close_to_tell": 37}, "mean_difference": -0.148, "mean_absolute_difference_as_percent_of_the_mean_size": 9.0, "mean_absolute_difference_in_changes_between_members_as_percent_of_their_mean_size": 11.5}, "optB86b-vdW against r²SCAN": {"on_each_member's_sign": {"agree": 37, "disagree": 0}, "on_each_pair's_order": {"agree": 621, "disagree": 12, "too_close_to_tell": 33}, "mean_difference": -0.158, "mean_absolute_difference_as_percent_of_the_mean_size": 10.8, "mean_absolute_difference_in_changes_between_members_as_percent_of_their_mean_size": 15.7}}}, {"quantity": "the migration barrier of the guest and a vacancy as a pair, along the easiest direction, in eV", "methods_and_checks": ["Calculated in the DFT code at 0 K, at r²SCAN's structures, which began from a learned potential's search. The other methods are single points. In compounds, activation energies were on average 51% off the measured ones, and 9 of 10 were too high. That misses our mark for the values."], "members": [{"member": "Li", "note": "A host atom's hop limits the path, and atoms can take wrong sites well under its top. Cycles with two host atoms on wrong sites weren't tried, so the barrier is an upper bound. Its own record lists a doubt.", "r²SCAN": 2.67, "PBEsol": 2.68, "RPBE": 2.46, "optB86b-vdW": 2.61}, {"member": "Be", "note": "A host atom's hop limits the path, and atoms can take wrong sites well under its top. Cycles with two host atoms on wrong sites weren't tried, so the barrier is an upper bound. Its own record lists a doubt.", "r²SCAN": 2.74, "PBEsol": 2.75, "RPBE": 2.53, "optB86b-vdW": 2.68}, {"member": "Na", "note": "A host atom's hop limits the path, and atoms can take wrong sites well under its top. Cycles with two host atoms on wrong sites weren't tried, so the barrier is an upper bound. Its own record lists a doubt.", "r²SCAN": 2.53, "PBEsol": 2.56, "RPBE": 2.32, "optB86b-vdW": 2.5}, {"member": "Mg", "note": "A host atom's hop limits the path, and atoms can take wrong sites well under its top. Cycles with two host atoms on wrong sites weren't tried, so the barrier is an upper bound. Its own record lists a doubt.", "r²SCAN": 2.63, "PBEsol": 2.64, "RPBE": 2.42, "optB86b-vdW": 2.57}, {"member": "Al", "note": "A host atom's hop limits the path, and atoms can take wrong sites well under its top. Cycles with two host atoms on wrong sites weren't tried, so the barrier is an upper bound. Its own record lists a doubt.", "r²SCAN": 2.71, "PBEsol": 2.71, "RPBE": 2.5, "optB86b-vdW": 2.64}, {"member": "Si", "note": "A host atom's hop limits the path, and atoms can take wrong sites well under its top. Cycles with two host atoms on wrong sites weren't tried, so the barrier is an upper bound. Its own record lists a doubt.", "r²SCAN": 2.71, "PBEsol": 2.71, "RPBE": 2.51, "optB86b-vdW": 2.64}, {"member": "K", "note": "A host atom's hop limits the path, and atoms can take wrong sites well under its top. Cycles with two host atoms on wrong sites weren't tried, so the barrier is an upper bound. Its own record lists a doubt.", "r²SCAN": 2.74, "PBEsol": 2.69, "RPBE": 2.52, "optB86b-vdW": 2.61}, {"member": "Ca", "note": "A host atom's hop limits the path, and atoms can take wrong sites well under its top. Cycles with two host atoms on wrong sites weren't tried, so the barrier is an upper bound. Its own record lists a doubt.", "r²SCAN": 2.6, "PBEsol": 2.59, "RPBE": 2.4, "optB86b-vdW": 2.51}, {"member": "Sc", "note": "A host atom's hop limits the path, and atoms can take wrong sites well under its top. Cycles with two host atoms on wrong sites weren't tried, so the barrier is an upper bound. Its own record lists a doubt.", "r²SCAN": 2.58, "PBEsol": 2.59, "RPBE": 2.39, "optB86b-vdW": 2.52}, {"member": "Ti (the host's own)", "r²SCAN": 2.63, "PBEsol": 2.65, "RPBE": 2.44, "optB86b-vdW": 2.57}, {"member": "Cr", "note": "A host atom's hop limits the path, and atoms can take wrong sites well under its top. Cycles with two host atoms on wrong sites weren't tried, so the barrier is an upper bound. Its own record lists a doubt.", "r²SCAN": 2.67, "PBEsol": 2.76, "RPBE": 2.48, "optB86b-vdW": 2.62}, {"member": "Mn", "note": "A host atom's hop limits the path, and atoms can take wrong sites well under its top. Cycles with two host atoms on wrong sites weren't tried, so the barrier is an upper bound. Its own record lists a doubt.", "r²SCAN": 2.62, "PBEsol": 2.65, "RPBE": 2.43, "optB86b-vdW": 2.58}, {"member": "Fe", "note": "A host atom's hop limits the path, and atoms can take wrong sites well under its top. Cycles with two host atoms on wrong sites weren't tried, so the barrier is an upper bound. Its own record lists a doubt.", "r²SCAN": 2.65, "PBEsol": 2.64, "RPBE": 2.44, "optB86b-vdW": 2.58}, {"member": "Co", "note": "A host atom's hop limits the path, and atoms can take wrong sites well under its top. Cycles with two host atoms on wrong sites weren't tried, so the barrier is an upper bound. Its own record lists a doubt.", "r²SCAN": 2.77, "PBEsol": 2.75, "RPBE": 2.53, "optB86b-vdW": 2.68}, {"member": "Ni", "note": "A host atom's hop limits the path, and atoms can take wrong sites well under its top. Cycles with two host atoms on wrong sites weren't tried, so the barrier is an upper bound. Its own record lists a doubt.", "r²SCAN": 2.67, "PBEsol": 2.65, "RPBE": 2.44, "optB86b-vdW": 2.58}, {"member": "Cu", "note": "A host atom's hop limits the path, and atoms can take wrong sites well under its top. Cycles with two host atoms on wrong sites weren't tried, so the barrier is an upper bound. Its own record lists a doubt.", "r²SCAN": 2.68, "PBEsol": 2.68, "RPBE": 2.47, "optB86b-vdW": 2.62}, {"member": "Zn", "note": "A host atom's hop limits the path, and atoms can take wrong sites well under its top. Cycles with two host atoms on wrong sites weren't tried, so the barrier is an upper bound. Its own record lists a doubt.", "r²SCAN": 2.68, "PBEsol": 2.69, "RPBE": 2.47, "optB86b-vdW": 2.62}, {"member": "Ga", "note": "A host atom's hop limits the path, and atoms can take wrong sites well under its top. Cycles with two host atoms on wrong sites weren't tried, so the barrier is an upper bound. Its own record lists a doubt.", "r²SCAN": 2.68, "PBEsol": 2.69, "RPBE": 2.47, "optB86b-vdW": 2.62}, {"member": "Ge", "note": "A host atom's hop limits the path, and atoms can take wrong sites well under its top. Cycles with two host atoms on wrong sites weren't tried, so the barrier is an upper bound. Its own record lists a doubt.", "r²SCAN": 2.71, "PBEsol": 2.72, "RPBE": 2.51, "optB86b-vdW": 2.65}, {"member": "Y", "note": "A host atom's hop limits the path, and atoms can take wrong sites well under its top. Cycles with two host atoms on wrong sites weren't tried, so the barrier is an upper bound. Its own record lists a doubt.", "r²SCAN": 2.66, "PBEsol": 2.64, "RPBE": 2.44, "optB86b-vdW": 2.56}, {"member": "Zr", "note": "A host atom's hop limits the path, and atoms can take wrong sites well under its top. Cycles with two host atoms on wrong sites weren't tried, so the barrier is an upper bound. Its own record lists a doubt.", "r²SCAN": 2.64, "PBEsol": 2.64, "RPBE": 2.43, "optB86b-vdW": 2.56}, {"member": "Nb", "r²SCAN": 3.08, "PBEsol": 3.06, "RPBE": 2.84, "optB86b-vdW": 2.96}, {"member": "Mo", "r²SCAN": 3.28, "PBEsol": 3.26, "RPBE": 2.98, "optB86b-vdW": 3.09}, {"member": "Rh", "note": "A host atom's hop limits the path, and atoms can take wrong sites well under its top. Cycles with two host atoms on wrong sites weren't tried, so the barrier is an upper bound. Its own record lists a doubt.", "r²SCAN": 2.59, "PBEsol": 2.61, "RPBE": 2.36, "optB86b-vdW": 2.45}, {"member": "Pd", "note": "A host atom's hop limits the path, and atoms can take wrong sites well under its top. Cycles with two host atoms on wrong sites weren't tried, so the barrier is an upper bound. Its own record lists a doubt.", "r²SCAN": 2.56, "PBEsol": 2.69, "RPBE": 2.38, "optB86b-vdW": 2.55}, {"member": "Ag", "note": "A host atom's hop limits the path, and atoms can take wrong sites well under its top. Cycles with two host atoms on wrong sites weren't tried, so the barrier is an upper bound. Its own record lists a doubt.", "r²SCAN": 2.57, "PBEsol": 2.61, "RPBE": 2.37, "optB86b-vdW": 2.54}, {"member": "Cd", "note": "A host atom's hop limits the path, and atoms can take wrong sites well under its top. Cycles with two host atoms on wrong sites weren't tried, so the barrier is an upper bound. Its own record lists a doubt.", "r²SCAN": 2.54, "PBEsol": 2.58, "RPBE": 2.35, "optB86b-vdW": 2.51}, {"member": "In", "note": "A host atom's hop limits the path, and atoms can take wrong sites well under its top. Cycles with two host atoms on wrong sites weren't tried, so the barrier is an upper bound. Its own record lists a doubt.", "r²SCAN": 2.59, "PBEsol": 2.6, "RPBE": 2.4, "optB86b-vdW": 2.52}, {"member": "Sn", "note": "A host atom's hop limits the path, and atoms can take wrong sites well under its top. Cycles with two host atoms on wrong sites weren't tried, so the barrier is an upper bound. Its own record lists a doubt.", "r²SCAN": 2.68, "PBEsol": 2.68, "RPBE": 2.49, "optB86b-vdW": 2.6}, {"member": "Sb", "r²SCAN": 2.81, "PBEsol": 2.77, "RPBE": 2.57, "optB86b-vdW": 2.69}, {"member": "La", "note": "A host atom's hop limits the path, and atoms can take wrong sites well under its top. Cycles with two host atoms on wrong sites weren't tried, so the barrier is an upper bound. Its own record lists a doubt.", "r²SCAN": 2.91, "PBEsol": 2.83, "RPBE": 2.64, "optB86b-vdW": 2.75}, {"member": "Hf", "r²SCAN": 2.8, "PBEsol": 2.77, "RPBE": 2.58, "optB86b-vdW": 2.7}, {"member": "Ta", "r²SCAN": 3.46, "PBEsol": 3.41, "RPBE": 3.19, "optB86b-vdW": 3.3}, {"member": "W", "r²SCAN": 3.84, "PBEsol": 3.76, "RPBE": 3.49, "optB86b-vdW": 3.58}, {"member": "Re", "note": "Its own record lists a doubt.", "r²SCAN": 3.77, "PBEsol": 3.75, "RPBE": 3.42, "optB86b-vdW": 3.51}, {"member": "Os", "note": "A host atom's hop limits the path, and atoms can take wrong sites well under its top. Cycles with two host atoms on wrong sites weren't tried, so the barrier is an upper bound. Its own record lists a doubt.", "r²SCAN": 2.96, "PBEsol": 2.98, "RPBE": 2.73, "optB86b-vdW": 2.82}, {"member": "Ir", "note": "A host atom's hop limits the path, and atoms can take wrong sites well under its top. Cycles with two host atoms on wrong sites weren't tried, so the barrier is an upper bound. Its own record lists a doubt.", "r²SCAN": 2.74, "PBEsol": 2.69, "RPBE": 2.48, "optB86b-vdW": 2.57}, {"member": "Au", "note": "A host atom's hop limits the path, and atoms can take wrong sites well under its top. Cycles with two host atoms on wrong sites weren't tried, so the barrier is an upper bound. Its own record lists a doubt.", "r²SCAN": 2.55, "PBEsol": 2.65, "RPBE": 2.37, "optB86b-vdW": 2.52}], "agreement": {"margin": 0.05, "PBEsol against r²SCAN": {"on_each_member's_sign": {"agree": 38, "disagree": 0}, "on_each_pair's_order": {"agree": 441, "disagree": 2, "too_close_to_tell": 260}, "mean_difference": 0.00211, "mean_absolute_difference_as_percent_of_the_mean_size": 1.1, "mean_absolute_difference_in_changes_between_members_as_percent_of_their_mean_size": 16.3}, "RPBE against r²SCAN": {"on_each_member's_sign": {"agree": 38, "disagree": 0}, "on_each_pair's_order": {"agree": 488, "disagree": 0, "too_close_to_tell": 215}, "mean_difference": -0.223, "mean_absolute_difference_as_percent_of_the_mean_size": 8.0, "mean_absolute_difference_in_changes_between_members_as_percent_of_their_mean_size": 14.3}, "optB86b-vdW against r²SCAN": {"on_each_member's_sign": {"agree": 38, "disagree": 0}, "on_each_pair's_order": {"agree": 461, "disagree": 0, "too_close_to_tell": 242}, "mean_difference": -0.0926, "mean_absolute_difference_as_percent_of_the_mean_size": 3.3, "mean_absolute_difference_in_changes_between_members_as_percent_of_their_mean_size": 22.4}}}, {"quantity": "the activation energy at a fixed concentration of vacancies, in eV", "methods_and_checks": ["Calculated in the DFT code at 0 K, at r²SCAN's structures, which began from a learned potential's search. The other methods are single points. In compounds, activation energies were on average 51% off the measured ones, and 9 of 10 were too high. That misses our mark for the values."]}, {"quantity": "the binding energy of the lowest pair of the guest and a vacancy, positive where they attract, in eV", "methods_and_checks": ["Calculated in the DFT code at 0 K, at r²SCAN's structures, which began from a learned potential's search. The other methods are single points. In compounds, activation energies were on average 51% off the measured ones, and 9 of 10 were too high. That misses our mark for the values."], "members": [{"member": "Li", "note": "A host atom's hop limits the path, and atoms can take wrong sites well under its top. Cycles with two host atoms on wrong sites weren't tried, so the barrier is an upper bound. Its own record lists a doubt.", "r²SCAN": -0.36, "PBEsol": -0.54, "RPBE": -0.42, "optB86b-vdW": -0.52}, {"member": "Be", "note": "A host atom's hop limits the path, and atoms can take wrong sites well under its top. Cycles with two host atoms on wrong sites weren't tried, so the barrier is an upper bound. Its own record lists a doubt.", "r²SCAN": -0.27, "PBEsol": -0.39, "RPBE": -0.3, "optB86b-vdW": -0.37}, {"member": "Na", "note": "A host atom's hop limits the path, and atoms can take wrong sites well under its top. Cycles with two host atoms on wrong sites weren't tried, so the barrier is an upper bound. Its own record lists a doubt.", "r²SCAN": -0.33, "PBEsol": -0.5, "RPBE": -0.38, "optB86b-vdW": -0.49}, {"member": "Mg", "note": "A host atom's hop limits the path, and atoms can take wrong sites well under its top. Cycles with two host atoms on wrong sites weren't tried, so the barrier is an upper bound. Its own record lists a doubt.", "r²SCAN": -0.26, "PBEsol": -0.36, "RPBE": -0.28, "optB86b-vdW": -0.35}, {"member": "Al", "note": "A host atom's hop limits the path, and atoms can take wrong sites well under its top. Cycles with two host atoms on wrong sites weren't tried, so the barrier is an upper bound. Its own record lists a doubt.", "r²SCAN": -0.15, "PBEsol": -0.21, "RPBE": -0.16, "optB86b-vdW": -0.19}, {"member": "Si", "note": "A host atom's hop limits the path, and atoms can take wrong sites well under its top. Cycles with two host atoms on wrong sites weren't tried, so the barrier is an upper bound. Its own record lists a doubt.", "r²SCAN": -0.02, "PBEsol": -0.05, "RPBE": -0.02, "optB86b-vdW": -0.05}, {"member": "K", "note": "A host atom's hop limits the path, and atoms can take wrong sites well under its top. Cycles with two host atoms on wrong sites weren't tried, so the barrier is an upper bound. Its own record lists a doubt.", "r²SCAN": 0.25, "PBEsol": 0.01, "RPBE": 0.15, "optB86b-vdW": -0.01}, {"member": "Ca", "note": "A host atom's hop limits the path, and atoms can take wrong sites well under its top. Cycles with two host atoms on wrong sites weren't tried, so the barrier is an upper bound. Its own record lists a doubt.", "r²SCAN": 0.03, "PBEsol": -0.12, "RPBE": -0.02, "optB86b-vdW": -0.12}, {"member": "Sc", "note": "A host atom's hop limits the path, and atoms can take wrong sites well under its top. Cycles with two host atoms on wrong sites weren't tried, so the barrier is an upper bound. Its own record lists a doubt.", "r²SCAN": -0.07, "PBEsol": -0.11, "RPBE": -0.08, "optB86b-vdW": -0.1}, {"member": "Cr", "note": "A host atom's hop limits the path, and atoms can take wrong sites well under its top. Cycles with two host atoms on wrong sites weren't tried, so the barrier is an upper bound. Its own record lists a doubt.", "r²SCAN": 0.07, "PBEsol": 0.09, "RPBE": 0.07, "optB86b-vdW": 0.05}, {"member": "Mn", "note": "A host atom's hop limits the path, and atoms can take wrong sites well under its top. Cycles with two host atoms on wrong sites weren't tried, so the barrier is an upper bound. Its own record lists a doubt.", "r²SCAN": -0.23, "PBEsol": -0.2, "RPBE": -0.21, "optB86b-vdW": -0.23}, {"member": "Fe", "note": "A host atom's hop limits the path, and atoms can take wrong sites well under its top. Cycles with two host atoms on wrong sites weren't tried, so the barrier is an upper bound. Its own record lists a doubt.", "r²SCAN": -0.14, "PBEsol": -0.18, "RPBE": -0.14, "optB86b-vdW": -0.18}, {"member": "Co", "note": "A host atom's hop limits the path, and atoms can take wrong sites well under its top. Cycles with two host atoms on wrong sites weren't tried, so the barrier is an upper bound. Its own record lists a doubt.", "r²SCAN": -0.16, "PBEsol": -0.19, "RPBE": -0.15, "optB86b-vdW": -0.2}, {"member": "Ni", "note": "A host atom's hop limits the path, and atoms can take wrong sites well under its top. Cycles with two host atoms on wrong sites weren't tried, so the barrier is an upper bound. Its own record lists a doubt.", "r²SCAN": -0.17, "PBEsol": -0.25, "RPBE": -0.18, "optB86b-vdW": -0.27}, {"member": "Cu", "note": "A host atom's hop limits the path, and atoms can take wrong sites well under its top. Cycles with two host atoms on wrong sites weren't tried, so the barrier is an upper bound. Its own record lists a doubt.", "r²SCAN": -0.32, "PBEsol": -0.49, "RPBE": -0.37, "optB86b-vdW": -0.48}, {"member": "Zn", "note": "A host atom's hop limits the path, and atoms can take wrong sites well under its top. Cycles with two host atoms on wrong sites weren't tried, so the barrier is an upper bound. Its own record lists a doubt.", "r²SCAN": -0.25, "PBEsol": -0.37, "RPBE": -0.28, "optB86b-vdW": -0.36}, {"member": "Ga", "note": "A host atom's hop limits the path, and atoms can take wrong sites well under its top. Cycles with two host atoms on wrong sites weren't tried, so the barrier is an upper bound. Its own record lists a doubt.", "r²SCAN": -0.14, "PBEsol": -0.21, "RPBE": -0.15, "optB86b-vdW": -0.2}, {"member": "Ge", "note": "A host atom's hop limits the path, and atoms can take wrong sites well under its top. Cycles with two host atoms on wrong sites weren't tried, so the barrier is an upper bound. Its own record lists a doubt.", "r²SCAN": 0.04, "PBEsol": -0.01, "RPBE": 0.03, "optB86b-vdW": -0.01}, {"member": "Y", "note": "A host atom's hop limits the path, and atoms can take wrong sites well under its top. Cycles with two host atoms on wrong sites weren't tried, so the barrier is an upper bound. Its own record lists a doubt.", "r²SCAN": 0.24, "PBEsol": 0.17, "RPBE": 0.19, "optB86b-vdW": 0.16}, {"member": "Zr", "note": "A host atom's hop limits the path, and atoms can take wrong sites well under its top. Cycles with two host atoms on wrong sites weren't tried, so the barrier is an upper bound. Its own record lists a doubt.", "r²SCAN": 0.18, "PBEsol": 0.15, "RPBE": 0.14, "optB86b-vdW": 0.14}, {"member": "Nb", "r²SCAN": 0.25, "PBEsol": 0.17, "RPBE": 0.17, "optB86b-vdW": 0.16}, {"member": "Mo", "r²SCAN": 0.34, "PBEsol": 0.2, "RPBE": 0.22, "optB86b-vdW": 0.16}, {"member": "Rh", "note": "A host atom's hop limits the path, and atoms can take wrong sites well under its top. Cycles with two host atoms on wrong sites weren't tried, so the barrier is an upper bound. Its own record lists a doubt.", "r²SCAN": 0.05, "PBEsol": -0.01, "RPBE": 0.01, "optB86b-vdW": -0.14}, {"member": "Pd", "note": "A host atom's hop limits the path, and atoms can take wrong sites well under its top. Cycles with two host atoms on wrong sites weren't tried, so the barrier is an upper bound. Its own record lists a doubt.", "r²SCAN": -0.27, "PBEsol": -0.38, "RPBE": -0.32, "optB86b-vdW": -0.41}, {"member": "Ag", "note": "A host atom's hop limits the path, and atoms can take wrong sites well under its top. Cycles with two host atoms on wrong sites weren't tried, so the barrier is an upper bound. Its own record lists a doubt.", "r²SCAN": -0.29, "PBEsol": -0.44, "RPBE": -0.34, "optB86b-vdW": -0.44}, {"member": "Cd", "note": "A host atom's hop limits the path, and atoms can take wrong sites well under its top. Cycles with two host atoms on wrong sites weren't tried, so the barrier is an upper bound. Its own record lists a doubt.", "r²SCAN": -0.22, "PBEsol": -0.35, "RPBE": -0.26, "optB86b-vdW": -0.33}, {"member": "In", "note": "A host atom's hop limits the path, and atoms can take wrong sites well under its top. Cycles with two host atoms on wrong sites weren't tried, so the barrier is an upper bound. Its own record lists a doubt.", "r²SCAN": -0.09, "PBEsol": -0.17, "RPBE": -0.09, "optB86b-vdW": -0.16}, {"member": "Sn", "note": "A host atom's hop limits the path, and atoms can take wrong sites well under its top. Cycles with two host atoms on wrong sites weren't tried, so the barrier is an upper bound. Its own record lists a doubt.", "r²SCAN": 0.11, "PBEsol": 0.05, "RPBE": 0.09, "optB86b-vdW": 0.05}, {"member": "Sb", "r²SCAN": 0.34, "PBEsol": 0.26, "RPBE": 0.28, "optB86b-vdW": 0.25}, {"member": "La", "note": "A host atom's hop limits the path, and atoms can take wrong sites well under its top. Cycles with two host atoms on wrong sites weren't tried, so the barrier is an upper bound. Its own record lists a doubt.", "r²SCAN": 0.82, "PBEsol": 0.66, "RPBE": 0.63, "optB86b-vdW": 0.61}, {"member": "Hf", "r²SCAN": 0.12, "PBEsol": 0.11, "RPBE": 0.1, "optB86b-vdW": 0.1}, {"member": "Ta", "r²SCAN": 0.22, "PBEsol": 0.16, "RPBE": 0.16, "optB86b-vdW": 0.15}, {"member": "W", "r²SCAN": 0.37, "PBEsol": 0.21, "RPBE": 0.24, "optB86b-vdW": 0.18}, {"member": "Re", "note": "Its own record lists a doubt.", "r²SCAN": 0.42, "PBEsol": 0.24, "RPBE": 0.29, "optB86b-vdW": 0.18}, {"member": "Os", "note": "A host atom's hop limits the path, and atoms can take wrong sites well under its top. Cycles with two host atoms on wrong sites weren't tried, so the barrier is an upper bound. Its own record lists a doubt.", "r²SCAN": 0.32, "PBEsol": 0.18, "RPBE": 0.23, "optB86b-vdW": 0.11}, {"member": "Ir", "note": "A host atom's hop limits the path, and atoms can take wrong sites well under its top. Cycles with two host atoms on wrong sites weren't tried, so the barrier is an upper bound. Its own record lists a doubt.", "PBEsol": 0.22, "RPBE": 0.26, "optB86b-vdW": 0.13}, {"member": "Au", "note": "A host atom's hop limits the path, and atoms can take wrong sites well under its top. Cycles with two host atoms on wrong sites weren't tried, so the barrier is an upper bound. Its own record lists a doubt.", "r²SCAN": -0.26, "PBEsol": -0.41, "RPBE": -0.31, "optB86b-vdW": -0.42}]}]}